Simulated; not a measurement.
{"material": "amorphous SiO₂/largely crystalline HfO₂ with an oxide layer of Lu", "family": "dipole layers between amorphous silica and largely crystalline hafnia", "design": {"dopant": "Lu", "codopant": null, "share": 50}, "added_cations_1e14_per_cm2": {"Lu": 7.26}, "method": "Learned potentials made this structure. NEP89 quenched the two films, and PET-MAD relaxed them, and then, with every mass set to 25 u, melted the middle of the stack at 5000 K, held it at 3200 K for 4.5 ps, cooled it to 1400 K in 9 ps and then to 100 K, and relaxed it. r²SCAN at 500 eV (PAW, Γ point, dipole correction) then relaxed it for up to 12 steps, towards 0.12 eV/Å. Atoms tagged 0 stayed where the potentials put them, and those tagged 2 moved as one body. The undoped stacks' and crystalline oxides' values were calculated beforehand in the DFT code, with the same PAW files. A threshold shift is the vacuum step of a blank, which is the same stack with a layer of HfO₂, less this stack's.", "check_against_measurements": "This method missed its check: for six elements, differences between mean shifts were 0.32 V off, where 0.25 was allowed and predicting no change gives 0.44. That supports a large change's direction, and not its size. The other quantities are unchecked. No measured shift was compared for Lu.", "limits": "There is no silicon channel, gate metal or fixed charge, and the layer was put at the interface by hand. The potentials have no explicit long-range electrostatics. PET-MAD's energies favour large dipoles more than r²SCAN's do, so it probably exaggerates differences between layers. The slab's free faces can set its gap. The melt's height is fixed by an assumed volume for each oxide, which the added thickness mostly repeats.", "note": "This is one small glass. Its step scatters from glass to glass by 0.6 to 1.2 V, depending on the layer, so only the mean of many is a prediction. A state's shares are as the DFT code divides it among the atoms, and another division would give other shares.", "zero_of_the_shifts": "The blank only adds HfO₂ to HfO₂, which should shift nothing, yet its vacuum step lies 0.26 ± 0.05 V from that of the stack with no layer, for an unknown cause. So the zero of these shifts is unsure by about that much, and those from the blank were mostly more negative than the measured ones. This layer's mean shift is negative from the blank and positive from the stack with no layer, so the calculation doesn't show which way it moves a threshold.", "threshold_shift_of_all_cells_V": {"mean": -0.252, "standard_error": 0.076, "cells": 128, "mean_from_the_stack_with_no_layer": 0.013}, "r2SCAN": {"vacuum_step_hafnia_less_silica_eV": -1.889, "slab_gap_eV": 3.728, "highest_filled_state_shares": {"O": 0.92, "Si": 0.0, "Hf": 0.01, "Lu": 0.06}, "lowest_empty_state_shares": {"O": 0.39, "Si": 0.0, "Hf": 0.61, "Lu": 0.0}, "threshold_shift_V": 0.787, "largest_force_left_eV_per_angstrom": 0.085, "dopants": {"Lu": {"effective_coordination_number": 5.44, "oxygen_bond_angstrom": 2.213, "share_of_its_oxygens_on_Si": 0.58, "share_of_its_oxygens_on_Hf": 0.55}}, "Si_O_Si_bridges": 39, "oxygens_on_one_Si": 18, "O_O_bonds": 0}, "structure_from_the_learned_potentials": {"cell_angstrom": [10.5, 10.5, 29.0], "elements": "O Si O Si O O Si Si O Si O Si O O O O Si O O O O Si Si O O O Si O O O O O Si O O O O Si O O O O Si O O Si Si Si O O O Si O O Si O O O O O O Si Si O O O O O Si Si Si Si O O O O O Hf O Hf O Hf O O O O Hf O O O Hf O O O Hf Hf O O O O O Hf O O O Hf O O O O O Hf Hf Hf Hf Hf Hf O O Hf O O O O Hf Hf O Hf O O Hf O Hf O O O O Hf Hf Hf O O O O Lu Lu Lu O O O O Lu Lu O O Lu O O Lu O O Lu O O", "tags": "11000111100000111010100001100110101010001001010000001100100111111111110012121112111122121221121111122122122212211212212221221212222211112212121111111111111111111111", "positions_angstrom": [[7.455, 6.532, 14.477], [6.452, 2.344, 11.258], [5.775, 4.204, 5.651], [0.482, 7.724, 6.295], [7.397, 4.171, 7.661], [2.576, 3.678, 10.067], [5.676, 10.197, 11.031], [3.649, 0.621, 15.102], [6.071, 3.492, 12.27], [7.151, 4.893, 6.214], [1.87, 5.605, 8.53], [2.647, 4.184, 8.54], [4.549, 8.046, 6.552], [10.038, 4.964, 7.526], [6.907, 2.675, 9.737], [5.592, 6.724, 11.113], [6.561, 6.469, 9.856], [0.224, 9.252, 5.75], [7.656, 7.664, 9.773], [6.677, 8.81, 7.665], [5.235, 1.264, 11.148], [1.114, 0.074, 6.203], [10.056, 5.0, 5.895], [2.691, 8.866, 8.456], [0.391, 0.531, 7.571], [8.58, 4.401, 15.94], [2.457, 4.141, 11.614], [0.072, 7.45, 7.87], [1.223, 1.496, 5.422], [10.123, 5.822, 10.002], [10.197, 1.218, 12.455], [8.544, 4.627, 5.39], [3.027, 8.914, 10.068], [0.797, 4.043, 5.414], [3.759, 5.099, 11.938], [3.434, 2.932, 5.706], [6.958, 10.176, 10.016], [5.918, 7.465, 7.184], [4.088, 4.281, 7.805], [10.306, 6.548, 5.412], [4.278, 7.192, 13.306], [8.363, 1.619, 7.756], [0.286, 5.98, 8.551], [9.368, 3.542, 11.17], [2.669, 10.062, 6.256], [4.118, 6.705, 11.798], [9.507, 0.617, 8.378], [7.537, 9.067, 9.011], [5.611, 6.534, 8.476], [2.092, 7.518, 6.243], [8.942, 9.605, 8.483], [4.738, 3.371, 6.608], [7.801, 1.541, 11.867], [9.758, 1.245, 9.881], [7.131, 2.637, 8.146], [1.788, 3.089, 7.668], [7.543, 5.239, 10.254], [5.706, 2.26, 7.379], [6.842, 6.506, 6.246], [1.212, 4.903, 12.236], [4.587, 9.356, 10.201], [9.305, 1.919, 11.291], [9.367, 2.998, 15.807], [3.027, 7.434, 10.83], [2.814, 2.791, 12.458], [6.013, 9.719, 12.512], [10.102, 6.98, 14.537], [2.111, 9.961, 10.841], [8.778, 6.999, 13.592], [9.014, 5.125, 10.966], [1.808, 2.898, 6.03], [3.081, 8.616, 6.89], [5.445, 7.228, 16.131], [1.987, 8.994, 23.606], [8.75, 3.007, 19.711], [5.487, 8.992, 23.602], [1.717, 7.692, 19.734], [0.433, 6.045, 19.165], [0.235, 3.423, 15.013], [3.738, 2.594, 23.168], [7.44, 8.957, 17.972], [3.598, 3.749, 19.434], [6.187, 0.786, 17.179], [4.748, 1.853, 14.844], [3.74, 4.064, 21.777], [7.239, 4.062, 21.786], [3.731, 5.952, 16.264], [1.996, 6.551, 23.55], [1.809, 10.459, 20.02], [0.237, 4.066, 21.789], [7.236, 2.59, 23.172], [5.42, 4.614, 19.97], [7.039, 9.623, 15.351], [8.986, 6.55, 23.557], [3.782, 7.72, 19.63], [0.327, 9.136, 19.317], [8.98, 5.616, 19.901], [10.314, 7.621, 17.964], [9.993, 2.336, 17.236], [1.991, 3.742, 23.598], [7.241, 1.337, 21.586], [2.862, 0.48, 18.402], [3.745, 6.592, 21.591], [0.229, 1.34, 21.591], [9.105, 8.584, 20.208], [5.49, 5.181, 22.074], [0.235, 9.312, 21.792], [7.24, 6.59, 21.595], [7.236, 6.085, 18.139], [3.736, 9.312, 21.785], [8.985, 3.741, 23.606], [7.35, 4.35, 19.314], [10.362, 2.048, 19.379], [3.738, 7.843, 23.178], [6.989, 5.515, 16.193], [0.237, 7.845, 23.185], [8.987, 5.182, 22.081], [9.597, 0.326, 18.966], [5.488, 1.298, 23.538], [7.237, 7.842, 23.182], [3.736, 1.337, 21.586], [0.77, 4.931, 17.633], [7.239, 9.309, 21.787], [5.488, 6.548, 23.551], [5.735, 9.276, 16.921], [0.236, 2.594, 23.176], [3.679, 4.03, 17.454], [5.488, 10.426, 22.068], [0.239, 6.593, 21.6], [8.985, 8.993, 23.61], [1.986, 10.429, 22.074], [5.484, 3.74, 23.598], [7.56, 7.637, 19.508], [8.338, 8.461, 13.102], [1.83, 2.418, 18.826], [6.691, 3.59, 17.607], [1.985, 1.302, 23.542], [8.985, 10.429, 22.075], [5.193, 2.487, 16.897], [1.99, 5.182, 22.076], [3.764, 6.451, 18.209], [8.983, 1.299, 23.549], [2.04, 4.955, 20.008], [4.393, 1.97, 18.794], [1.659, 3.265, 16.682], [8.472, 0.284, 16.95], [1.783, 0.91, 12.253], [3.082, 1.354, 16.52], [5.389, 4.533, 15.519], [4.124, 9.406, 18.398], [8.432, 1.795, 15.254], [0.584, 8.369, 16.087], [8.449, 0.001, 13.828], [9.009, 5.89, 12.406], [9.723, 9.884, 15.472], [4.528, 3.662, 13.651], [4.358, 9.721, 15.436], [2.45, 0.401, 14.096], [0.995, 5.345, 14.262], [2.149, 6.933, 15.621], [1.364, 9.834, 17.579], [6.006, 8.236, 13.983], [5.692, 7.989, 20.007], [2.798, 4.445, 15.06]]}, "structure_after_r2SCAN": {"cell_angstrom": [10.5, 10.5, 29.0], "elements": "O Si O Si O O Si Si O Si O Si O O O O Si O O O O Si Si O O O Si O O O O O Si O O O O Si O O O O Si O O Si Si Si O O O Si O O Si O O O O O O Si Si O O O O O Si Si Si Si O O O O O Hf O Hf O Hf O O O O Hf O O O Hf O O O Hf Hf O O O O O Hf O O O Hf O O O O O Hf Hf Hf Hf Hf Hf O O Hf O O O O Hf Hf O Hf O O Hf O Hf O O O O Hf Hf Hf O O O O Lu Lu Lu O O O O Lu Lu O O Lu O O Lu O O Lu O O", "tags": "11000111100000111010100001100110101010001001010000001100100111111111110012121112111122121221121111122122122212211212212221221212222211112212121111111111111111111111", "positions_angstrom": [[7.493, 6.51, 14.339], [6.458, 2.355, 11.232], [5.775, 4.204, 5.651], [0.482, 7.724, 6.295], [7.397, 4.171, 7.661], [2.542, 3.608, 10.03], [5.654, 10.232, 11.006], [3.689, 0.529, 14.918], [6.139, 3.53, 12.225], [7.151, 4.893, 6.214], [1.87, 5.605, 8.53], [2.647, 4.184, 8.54], [4.549, 8.046, 6.552], [10.038, 4.964, 7.526], [6.914, 2.685, 9.723], [5.61, 6.749, 11.128], [6.563, 6.475, 9.852], [0.224, 9.252, 5.75], [7.653, 7.671, 9.781], [6.677, 8.81, 7.665], [5.219, 1.304, 11.122], [1.114, 0.074, 6.203], [10.056, 5.0, 5.895], [2.691, 8.866, 8.456], [0.391, 0.531, 7.571], [8.659, 4.368, 15.698], [2.445, 4.11, 11.557], [0.072, 7.45, 7.87], [1.223, 1.496, 5.422], [10.114, 5.822, 9.988], [10.153, 1.184, 12.43], [8.544, 4.627, 5.39], [3.001, 8.88, 10.061], [0.797, 4.043, 5.414], [3.79, 5.028, 11.804], [3.434, 2.932, 5.706], [6.92, 10.19, 9.977], [5.918, 7.465, 7.184], [4.088, 4.281, 7.805], [10.306, 6.548, 5.412], [4.246, 7.072, 13.287], [8.363, 1.619, 7.756], [0.286, 5.98, 8.551], [9.367, 3.514, 11.108], [2.669, 10.062, 6.256], [4.109, 6.642, 11.757], [9.507, 0.617, 8.378], [7.537, 9.067, 9.011], [5.611, 6.534, 8.476], [2.092, 7.518, 6.243], [8.942, 9.605, 8.483], [4.738, 3.371, 6.608], [7.788, 1.521, 11.817], [9.788, 1.23, 9.872], [7.131, 2.637, 8.146], [1.788, 3.089, 7.668], [7.534, 5.232, 10.224], [5.706, 2.26, 7.379], [6.842, 6.506, 6.246], [1.226, 4.916, 12.151], [4.532, 9.39, 10.236], [9.292, 1.904, 11.259], [9.385, 2.926, 15.599], [3.042, 7.388, 10.784], [2.781, 2.757, 12.395], [6.031, 9.772, 12.483], [10.128, 7.015, 14.382], [2.01, 9.861, 10.818], [8.801, 6.99, 13.458], [9.007, 5.092, 10.915], [1.808, 2.898, 6.03], [3.081, 8.616, 6.89], [5.494, 7.162, 15.952], [2.029, 8.89, 23.338], [8.801, 2.933, 19.522], [5.53, 8.888, 23.334], [1.744, 7.616, 19.496], [0.478, 5.981, 18.878], [0.272, 3.282, 14.803], [3.78, 2.491, 22.9], [7.478, 8.895, 17.788], [3.636, 3.669, 19.193], [6.216, 0.708, 16.984], [4.787, 1.746, 14.63], [3.782, 3.96, 21.509], [7.282, 3.959, 21.518], [3.756, 5.918, 16.025], [2.038, 6.448, 23.282], [1.859, 10.36, 19.78], [0.279, 3.963, 21.521], [7.279, 2.486, 22.904], [5.468, 4.532, 19.718], [7.055, 9.536, 15.193], [9.029, 6.446, 23.289], [3.805, 7.662, 19.405], [0.363, 9.064, 19.064], [9.045, 5.524, 19.636], [10.377, 7.577, 17.692], [10.011, 2.282, 17.035], [2.033, 3.639, 23.33], [7.284, 1.234, 21.318], [2.913, 0.424, 18.196], [3.788, 6.489, 21.324], [0.272, 1.237, 21.323], [9.163, 8.474, 19.969], [5.532, 5.078, 21.806], [0.277, 9.209, 21.524], [7.283, 6.487, 21.327], [7.29, 5.998, 17.913], [3.778, 9.209, 21.517], [9.028, 3.638, 23.338], [7.399, 4.259, 19.072], [10.39, 1.977, 19.119], [3.781, 7.74, 22.91], [7.026, 5.429, 15.988], [0.279, 7.742, 22.917], [9.03, 5.079, 21.814], [9.616, 0.245, 18.764], [5.531, 1.195, 23.27], [7.28, 7.739, 22.914], [3.779, 1.234, 21.318], [0.822, 4.862, 17.355], [7.282, 9.206, 21.52], [5.531, 6.445, 23.283], [5.76, 9.181, 16.758], [0.278, 2.491, 22.908], [3.73, 3.976, 17.235], [5.531, 10.322, 21.801], [0.282, 6.49, 21.332], [9.028, 8.89, 23.342], [2.028, 10.326, 21.807], [5.527, 3.637, 23.33], [7.604, 7.547, 19.273], [8.33, 8.412, 12.902], [1.878, 2.346, 18.617], [6.774, 3.5, 17.366], [2.028, 1.199, 23.274], [9.028, 10.326, 21.808], [5.251, 2.408, 16.683], [2.033, 5.079, 21.808], [3.771, 6.432, 17.96], [9.026, 1.196, 23.281], [2.073, 4.881, 19.746], [4.451, 1.904, 18.565], [1.717, 3.168, 16.458], [8.465, 0.204, 16.766], [1.732, 0.89, 12.149], [3.134, 1.3, 16.313], [5.425, 4.454, 15.325], [4.172, 9.361, 18.217], [8.391, 1.755, 15.086], [0.655, 8.403, 15.83], [8.4, -0.043, 13.648], [9.041, 5.808, 12.364], [9.723, 9.865, 15.274], [4.522, 3.595, 13.528], [4.379, 9.629, 15.282], [2.469, 0.279, 13.942], [0.949, 5.3, 14.178], [2.158, 6.879, 15.427], [1.418, 9.817, 17.343], [6.031, 8.156, 13.821], [5.728, 7.887, 19.752], [2.801, 4.388, 14.871]]}, "run_times": ["melt and quench of 2 cells with the learned potential PET-MAD, 64 runs (164 atoms): 2,737 to 4,659 s each on 4 vCPUs (AMD EPYC, Intel Xeon).", "r²SCAN relaxation, 128 runs (164 atoms): 130 to 1,307 s each on 16 vCPUs (AMD EPYC, Intel Xeon).", "HSE06 single point, 4 runs (164 atoms): 473 to 563 s each on 16 vCPUs (AMD EPYC)."]}